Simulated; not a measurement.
{"formula": "GdTa7O19", "space_group": "P-6c2", "property": "relaxed structure and formation energy", "method": {"name": "r²SCAN", "program": "dft", "known_error": "On oxides and halides in our tests, it missed measured formation enthalpies by 0.07 eV per atom and volumes by 1% on average. Its competing phases and elements may have used any of our builds. Put on one zero, their energies agreed within 0.13 meV per atom in nine of ten, but about one magnetic run in fifty ended in another state."}, "notes": ["A learned potential took the relaxation's first steps, and DFT finished it. No distortion of lower symmetry was looked for, except any that an order of spins or orbitals brings, so the crystal may be unstable against one.", "The values with spin–orbit coupling rest on a further run, with no atom moved and the spins started along c. All the others leave it out.", "The hull is built from a list of measured and predicted phases of these elements, in the same method. Most of those were relaxed by a learned potential and then loosely by DFT, which in a few left the potential's cell as it was.", "In our tests the cohesive energies of 22 transition metals missed by 0.4 eV per atom on average, and a compound carries its elements' errors in proportion.", "A label such as Ta1 counts that element's sites, in the structure's order.", "The formation energy is relative to ferromagnetic hcp Gd, bcc Ta and O₂ molecules.", "Our list of phases has no other structure of this formula, so none was compared.", "The relaxed crystal is itself among the listed phases, one from the Materials Project.", "In a wide-gap oxide of Ti, V, Nb, Ta, Mo or W, the gap in r²SCAN is typically 0 to 15% below the measured edge of absorption, by our tests.", "With spin–orbit coupling a gap in r²SCAN is usually too narrow, so it needn't be nearer the real one than the gap without.", "r²SCAN can choose the wrong magnetic order, or give one to a crystal that really has none."], "caution": "Some of these results are doubtful; see the notes after them.", "structure": {"cell": {"a": 6.219, "c": 19.933}, "sites": [["Gd", "2a", 0, 0, 0], ["Ta", "2c", "1/3", "2/3", 0], ["Ta", "12l", 0.0268, 0.3338, 0.1559], ["O", "4g", 0, 0, 0.1315], ["O", "4h", "1/3", "2/3", 0.1669], ["O", "6k", 0.044, 0.2899, 0.25], ["O", "12l", 0.0969, 0.3809, 0.0563], ["O", "12l", 0.4205, 0.0871, 0.6534]], "relaxed_in": "r²SCAN", "before_relaxation": {"source": "a calculated one from the Materials Project", "space_group": "P-6c2", "cell": {"a": 6.27, "c": 20.134}, "sites": [["Gd", "2a", 0, 0, 0], ["Ta", "2c", "1/3", "2/3", 0], ["Ta", "12l", 0.027, 0.3336, 0.1556], ["O", "4g", 0, 0, 0.1313], ["O", "4h", "1/3", "2/3", 0.1667], ["O", "6k", 0.0404, 0.2912, 0.25], ["O", "12l", 0.0954, 0.3808, 0.0561], ["O", "12l", 0.4203, 0.0869, 0.6533]]}}, "values": {"formation_energy_eV_per_atom": -3.196, "energy_above_hull_meV_per_atom": 0, "cohesive_energy_eV_per_atom": 7.41, "band_gap_eV": 3.74, "gap_is_direct": true, "least_direct_gap_eV": 3.74, "density_g_per_cm3": 8.6, "volume_Å3_per_atom": 12.36, "magnetic_order": "ferromagnetic", "kind_of_order_is_decided_in_this_method": false, "net_moment_μB_per_formula_unit": 7.0, "formation_energy_with_spin_orbit_eV_per_atom": -3.191, "band_gap_with_spin_orbit_eV": 3.59, "dimensions_of_bonding": 3, "is_polar": false, "nearest_neighbours_Å": {"Ta–O": 1.91, "Gd–O": 2.41}, "neighbours": {"Gd": "8 O (6 at 2.41 and 2 at 2.62 Å)", "Ta1": "6 O at 1.99 Å [TaO₆ octahedron, angles 79 to 101°]", "Ta2": "7 O (6 at 1.91 to 2.06 and 1 at 2.45 Å) [TaO₇ pentagonal bipyramid]", "O1": "3 Ta at 2.06 Å and 1 Gd at 2.62 Å", "O2": "3 Ta at 2.01 Å", "O3": "2 Ta at 1.91 Å (159° apart)", "O4": "2 Ta at 1.99 and 2.02 Å (134° apart) and 1 Gd at 2.41 Å", "O5": "3 Ta (2 at 1.98 and 1 at 2.45 Å, the nearest two 156° apart)"}, "shortest_distances_of_other_pairs_Å": {"Ta–Ta": 3.45, "Gd–Ta": 3.59}, "lowest_mixture_of_other_formulas": [{"formula": "Ta2O5", "space_group": "C2/c", "share_of_atoms": 0.518, "formation_energy_eV_per_atom": -3.09, "structure_is_by_analogy": true}, {"formula": "GdTa3O9", "space_group": "P2_1/m", "share_of_atoms": 0.481, "formation_energy_eV_per_atom": -3.294, "structure_is_from": "the Materials Project"}], "energy_above_that_mixture_meV_per_atom": -7}, "notes_on_the_results": {"notes": ["The lowest orders that were compared lie within 1 meV per magnetic atom of each other, so in this method the crystal would order only below about 10 K, if at all, unless other pairs of spins couple more strongly.", "Through its 8 O, Gd shares edges with 9 Ta. Through its 6 O, Ta1 shares edges with 3 Gd, and corners with 6 Ta (Ta–O–Ta 134°). Through its 7 O, Ta2 shares edges with 1 Gd and 4 Ta, and corners with 4 Ta.", "The magnetic order is undecided, since the lowest states are too close to rank with confidence.", "The band gap is direct, at K. Both edges of the gap belong to the minority spin.", "Its band edges weren't searched for again with spin–orbit coupling, so its gap with that may be too wide."]}, "run_times": {"relaxation_and_ground_state": ["The learned potential PET-OMat, first guess at the structure, which DFT may not use (54 atoms): 10 s on 4 vCPUs (Intel Xeon).", "r²SCAN single point, 3 runs (54 atoms, spin-polarised): from 1.7 min (32 k-points) to 7.2 min (72 k-points) on 4 vCPUs (Intel Xeon), summing to 11 min.", "r²SCAN single point, 4 runs (spin-polarised, light settings): from 25 s (54 atoms, 32 k-points) to 92 s (108 atoms, 16 k-points) on 16 vCPUs, summing to 4.3 min.", "r²SCAN single point, 2 runs (spin-polarised): 5 s (54 atoms, 72 k-points) and 6 s (108 atoms, 16 k-points, light settings) on one H100 GPU.", "r²SCAN relaxation (54 atoms, 32 k-points, spin-polarised, 5 steps): 4.1 min on 4 vCPUs (Intel Xeon Platinum 8259CL).", "r²SCAN single point with band energies (54 atoms, 72 k-points, bands at 41 k-points, spin-polarised): 6 s on one H100 GPU.", "r²SCAN single point with band energies (54 atoms, 72 k-points, bands at 17 k-points, spin-polarised): 5.2 min on 4 vCPUs (Intel Xeon 6975P-C).", "r²SCAN single point with band energies (54 atoms, 16 k-points, bands at 10 k-points, spin-polarised): 37 s on 16 vCPUs (Intel Xeon).", "r²SCAN+SOC single point with band energies (54 atoms, 16 k-points, bands at 10 k-points): 31 s on one H100 GPU.", "Together these used 2.7 vCPU-hours and 47 s of an H100."]}}